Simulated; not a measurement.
{"formula": "Hg2OCl", "space_group": "C2/c", "property": "lattice thermal conductivity", "of": {"temperature_K": 300}, "method": {"name": "the phonons' Boltzmann equation with three-phonon, four-phonon and isotope scattering, and wave-like tunnelling between branches, on forces from r²SCAN", "program": "The DFT code, phono3py 4.13 and FourPhonon 1.3, with our own scripts for the force constants", "known_error": "In our test of r²SCAN near 300 K on 7 crystals with such strongly damped phonons, it was typically a factor of 1.4 from the measured value, and mostly too low."}, "notes": ["The conductivity is a mean over directions, for the perfect lattice as it is at 0 K, whether or not that survives to this temperature.", "The force constants were fitted to the forces in 86 randomly displaced supercells, with Born charges found by perturbation theory with r²SCAN.", "The strongest bonds set the cubic forces' share, which says little of a loosely held atom.", "The carriers' medians are weighted by the heat that each mode carries, and that of the free path needn't be the product of the other two. These medians follow whichever modes still carry the heat, so more scattering can raise them.", "Branches are counted from the lowest at each wavevector.", "The phonons' mesh has 450 wavevectors, and a listed mode's share of the heat is that of all its equivalent wavevectors together. The modes nearest Γ also stand for the longer waves that the mesh misses, so their shares, and those of the lowest frequencies, depend on the mesh. The four-phonon rates are sampled at random, so the lifetime and share of a mode that is scattered mostly that way can be far off.", "Tunnelling between branches is in the conductivity, and is left out of the shares of the heat and of the medians.", "An element's sites are numbered in the order in which the structure lists them.", "Wavevectors q are in the reciprocal axes of the conventional cell.", "The values leave out spin–orbit coupling.", "The remaining notes are on the crystal's structure and ground state.", "The gap in r²SCAN is typically 20 to 30% too narrow, by our tests."], "caution": "Some of these results are doubtful; see the notes after them.", "structure": {"cell": {"a": 12.034, "b": 5.957, "c": 9.612, "beta": 105.44}, "sites": [["Hg", "4c", 0.25, 0.25, 0], ["Hg", "4e", 0, 0.5907, 0.25], ["Hg", "8f", 0.0493, 0.1928, 0.3956], ["O", "8f", 0.0792, 0.1769, 0.9385], ["Cl", "8f", 0.1924, 0.2882, 0.6435]], "relaxed_in": "r²SCAN", "starting_structure": "a measured one from the Crystallography Open Database"}, "values": {"conductivity_W_per_m_K": 1.1, "conductivity_by_axis_W_per_m_K": {"a": 1.0, "b": 1.1, "c": 0.99}, "principal_conductivities_W_per_m_K": [0.78, 1.1, 1.4], "isotopically_pure_conductivity_W_per_m_K": 1.1, "conductivity_in_100_nm_grains_W_per_m_K": 0.87, "conductivity_by_axis_within_one_100_nm_grain_W_per_m_K": {"a": 0.8, "b": 0.9, "c": 0.78}, "frequency_below_which_heat_is_carried_in_100_nm_grains_cm-1": {"50%": 30, "90%": 133}, "percent_of_heat_by_the_lowest_three_branches_in_100_nm_grains": 51, "lattice_thermal_diffusivity_mm2_per_s": 0.6, "isochoric_heat_capacity_MJ_per_m3_K": 1.83, "heat_carriers": {"median_free_path_nm": 19, "median_speed_km_per_s": 1.3, "median_lifetime_ps": 12, "percent_of_heat_capacity_that_carries_half_the_heat": 0.68}, "frequency_below_which_heat_is_carried_cm-1": {"50%": 23, "90%": 106}, "percent_of_heat_by_frequency_cm-1": {"0 to 20": 36, "20 to 40": 34, "40 to 60": 10, "60 to 80": 6, "80 to 100": 3, "100 to 120": 2, "120 to 140": 2, "140 to 160": 1, "160 to 180": 0, "180 to 200": 1, "over 200": 5}, "percent_of_heat_by_branch": {"1": 25, "2": 23, "3": 14, "4": 6, "5": 3, "6": 1, "7 to 48": 28}, "modes_that_carry_the_most_heat": [{"branch": 1, "at": "q = (1/5, 0, 0)", "equivalent_wavevectors": 2, "frequency_cm-1": 7, "speed_km_per_s": 1.4, "lifetime_ps": 200, "percent_of_heat": 3.8}, {"branch": 3, "at": "q = (0, 0, 1/5)", "equivalent_wavevectors": 2, "frequency_cm-1": 21, "speed_km_per_s": 2.8, "lifetime_ps": 30, "percent_of_heat": 2.9}, {"branch": 3, "at": "q = (0, 1/9, 0)", "equivalent_wavevectors": 2, "frequency_cm-1": 20, "speed_km_per_s": 3.1, "lifetime_ps": 27, "percent_of_heat": 2.9}, {"branch": 2, "at": "q = (0, 1/9, 0)", "equivalent_wavevectors": 2, "frequency_cm-1": 11, "speed_km_per_s": 1.7, "lifetime_ps": 80, "percent_of_heat": 2.6}, {"branch": 2, "at": "q = (0, 0, 1/5)", "equivalent_wavevectors": 2, "frequency_cm-1": 12, "speed_km_per_s": 1.6, "lifetime_ps": 63, "percent_of_heat": 2.1}, {"branch": 1, "at": "q = (1/5, 1/9, 0)", "equivalent_wavevectors": 4, "frequency_cm-1": 12, "speed_km_per_s": 1.6, "lifetime_ps": 46, "percent_of_heat": 2.1}, {"branch": 3, "at": "q = (1/5, 0, 0)", "equivalent_wavevectors": 2, "frequency_cm-1": 16, "speed_km_per_s": 2.8, "lifetime_ps": 27, "percent_of_heat": 1.9}, {"branch": 1, "at": "q = (0, 1/9, 0)", "equivalent_wavevectors": 2, "frequency_cm-1": 7, "speed_km_per_s": 1.1, "lifetime_ps": 150, "percent_of_heat": 1.9}], "heat_capacity_weighted_anharmonic_linewidth_percent_of_frequency": 4.7, "cubic_forces_at_classical_thermal_displacements_percent_of_harmonic": 22, "four_phonon_percent_of_heat_carrying_phonons_scattering": 19, "tunnelling_percent_of_conductivity": 17}, "ground_state": {"method": "r²SCAN", "program": "dft", "energy_above_hull_meV_per_atom": 4, "magnetic_order": "none"}, "notes_on_the_results": {"notes": ["The direction of the lowest principal value lies 36° from c.", "The conductivity would be 22% higher without four-phonon scattering, and 1% lower in the relaxation-time approximation.", "Our own correction for the longest sound waves, which phono3py's mesh samples poorly, gives 13% of the conductivity.", "The grains' walls are taken to scatter every phonon. The conductivity in grains includes 0.19 W/(m K) of tunnelling, which was calculated again with the walls' scattering added to the modes' widths. The values by axis within one grain include tunnelling.", "Tunnelling isn't calculated again for the mean values without four-phonon scattering and with one isotope of each element, but is held at 0.19 W/(m K).", "By the fitted force constants, the lowest optical mode at Γ is 27 cm⁻¹, moving the atoms mostly along a, with 97% of its kinetic energy on Hg (84% on Hg3 and 13% on Hg1); and the lowest mode of the waves that double the cell, at q = (0, 0, 1/2), is 21 cm⁻¹, moving the atoms mostly along a, with 93% of its kinetic energy on Hg (64% on Hg3 and 17% on Hg1). Under 40 cm⁻¹ the fit can be off by tens of cm⁻¹, and can hide a weak instability. A mode can be low because its atoms are heavy, so these shares needn't show which atom is held most loosely.", "At 300 K its phonons are strongly damped. Heat then also shifts their frequencies, which is left out, and can change the value by a third or more.", "A separate calculation of its harmonic spectrum, by frozen waves, found no imaginary mode at its own wavevectors.", "The remaining notes are on the crystal's structure and ground state.", "Only estimates put some other structures of this formula higher, so one may still be lower. They rest partly on a stored DFT result in the DFT code's r²SCAN+rVV10, shifted by a fit to the scale of the DFT code's r²SCAN, and partly on a structure that a learned potential relaxed, and DFT didn't."]}, "run_times": {"this_property": ["Drawing of randomly displaced supercells: 2 s on 4 vCPUs (AMD EPYC).", "r²SCAN single point, 74 runs: from 8 s (80 atoms, 2 k-points) to 27 s (80 atoms, 4 k-points) on 16 vCPUs (AMD EPYC), summing to 18 min.", "r²SCAN single point, 16 runs: from 24 s (64 atoms, 2 k-points) to 27 s (48 atoms, 4 k-points) on 4 vCPUs (AMD EPYC), summing to 6.9 min.", "r²SCAN DFPT permittivity and Born charges with their ground state (16 atoms, 50 k-points, further k-points of its own for the field's response): 53 s on 16 vCPUs (AMD EPYC).", "phono3py and FourPhonon, phonon Boltzmann transport with three-phonon scattering and randomly sampled four-phonon processes, after a fit of force constants to given forces (16 atoms, 450 three-phonon q-points): 6.9 min on 16 vCPUs (AMD EPYC).", "Together these used 7.5 vCPU-hours."]}}